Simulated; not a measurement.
{"film": "amorphous In–Ga–Zn oxide (In:Ga:Zn = 2:1:3)", "defect": "one added H", "method": "Plane-wave PAW DFT in VASP 6.6.1, with the potentials In_d, Ga_d_GW, Zn, O and H, at 450 eV, in a periodic amorphous cell of about 72 metal atoms, made self-consistent at the one k-point (¼, ¼, ¼). Each run begins with a rough one in PBEsol, which in a charged cell gives a BRMIX warning, as it starts from neutral atoms. Every run is a single point at a structure that r²SCAN relaxed in our DFT code, in a cell that a learned potential had quenched. A defect's structure is a minimum from a search about one site. It needn't be the lowest there, nor its charge the stable one. The cell has one defect for about 100 O, and a uniform background cancels any charge. Its O are matched to the perfect film's by the least movement, which also names any vacant site, and a distance from the defect is from the nearest of that site and its H. r²SCAN and LAK are meta-GGAs, and HSE06 is a screened hybrid. A shift is a core electron's binding energy, as XPS sees it, less its element's mean in the perfect cell. An initial-state shift has no hole, and is that of the depth of r²SCAN's 1s level, for the metals too. A shift with the hole comes from the cost in total energy of taking an electron from one atom's O 1s, In 3d, Ga 2p or Zn 2p shell and out of the cell, while the valence electrons relax, without spin, and the atoms and the other core electrons are held. That cost less the 1s level's depth is set against its mean over eight O, or two atoms of that metal, drawn at random from the perfect cell, and the difference is added to the initial-state shift. A defect's cell is aligned with the perfect one on the levels of the half of the atoms that lie furthest from the defect. The atoms described are any hydroxyl's O, the nearest metal to any H on metal and, where electrons are trapped, the nearby metal or pair of metals whose spheres gain most s electrons in r²SCAN. Beside an H, those must also match the metals that hold the electrons in our DFT code. If that leaves no O or no metal, the most changed one is added, which is that within 4 Å whose 1s level the defect moves most, up or down. In, Ga and Zn count as bonded to O within 2.65, 2.35 and 2.5 Å, and to H within 2.45, 2.2 and 2.25, and H to O within 1.3.", "film's_making": "The film is modelled by 7 cubic, periodic and stoichiometric cells of 162 atoms, with no surface and no hydrogen of their own. A learned potential cooled each from a melt, at 10 K/ps from 1,900 to 700 K, at no pressure. 3 more of this film's cells were dropped for beginning to crystallise. r²SCAN relaxed the cells to zero pressure, though a cube keeps a shear stress of about 1 GPa, and aged them: it put a vacancy (neutral, and +2) or a proton at each O, or a hydride beside each metal atom, relaxed, undid that and relaxed again, and kept any form that was over 0.04 eV lower with no O–O or metal–metal bond. A wider search can still find lower ones. A sputtered or ALD film isn't made so, and its structure may differ.", "known_errors": "An initial-state shift can have the wrong sign beside a defect: in our first 450 or so defects, r²SCAN's hole added 0.4 to 1.0 eV at a hydroxyl, and took 0.3 to 1.0 eV from a metal with trapped electrons, 0.2 ± 0.1 from a hydride's metal and 0.1 ± 0.2 from an O beside a vacancy. Beside a charged defect that was alone, with no free carriers, the shifts would be roughly 0.2 eV higher for each positive charge and lower for each negative one, which can be 100% of them, and that isn't added. The few drawn atoms leave the zero of the shifts with a hole unsure by about 0.04 eV, or 8% of a shift of 0.5 eV. In five defects' cells, a cutoff of 600 eV or four k-points moved r²SCAN's shifts by at most 0.01 eV, or 2% of their mean size. Between gases, such shifts were within about 5% of those of PySCF with all electrons, though each metal had only two or three gases. No larger cell was tried, and no second code has repeated a film.", "lab_check": "Against hydroxyls' measured O 1s shifts in eight crystalline hydroxides and oxyhydroxides, r²SCAN's were 14% (0.16 eV) off on average, mostly too small, which passes our bar of 25%. LAK's and HSE06's were 12% off. In amorphous InGaZnO₄, ZnGa₂O₄ and ZnAl₂O₄, seven separations of O 1s from a metal's line, less the same in that metal's own oxide, were 92% (0.23 eV) off in r²SCAN, which misses that bar, though the sources themselves scatter by 0.1 to 0.3 eV. The shifts of metal–metal bonds in GaSe and InSe had the right sign and were 33% too small, but are too few for a test. No shift at a vacancy or a hydride was checked.", "series": "XPS shifts: added H atoms in amorphous In–Ga–Zn oxide (In:Ga:Zn = 2:1:3)", "cell": {"name": "cell 2, site 155", "atoms_with_no_defect": "In24 Ga12 Zn36 O90", "side_Å": 12.63, "film's_density_g/cm³": 6.06}, "charge": "−1", "hydrogen_is": "H on metal", "atoms_within_4_Å_of_the_defect_or_described_below,_by_their_numbers_in_this_cell,_xyz_in_Å": "H 162: 0.00 0.00 0.00; Zn 60: -0.95 -1.20 0.38; Zn 68: 0.51 1.79 -0.07; O 133: 1.29 1.12 1.66; O 153: -1.27 2.11 -0.75; O 82: -0.02 0.22 -2.62; O 155: -0.73 -2.42 -1.21; Zn 63: -0.42 1.25 2.50; O 151: 0.08 -2.52 1.60; Zn 70: -1.92 0.64 -2.27; O 78: -2.84 -0.73 0.86; In 1: 2.38 0.17 -1.94; Ga 30: 0.03 -1.63 -2.71; O 140: 2.12 2.10 -1.16; O 89: 3.27 -0.63 0.01; O 88: -0.87 -0.39 3.33; In 23: -3.20 1.61 0.43; Ga 27: 0.50 -1.62 3.21; O 80: -2.05 2.15 2.11; O 83: 1.88 -1.81 -2.59; O 115: 0.61 3.58 1.07; In 6: 3.21 0.21 2.01; In 14: 0.45 -3.92 -0.03", "about_this_form": ["This form is a minimum in r²SCAN, but not in HSE06. Relaxing it in HSE06 in our DFT code led to another structure, with a move of 0.6 Å and a formation energy about 0.1 eV lower. All values here, HSE06's included, are at r²SCAN's structure.", "This form came from a search for H on metal, which usually isn't the lowest at this charge: in r²SCAN a hydroxyl beside a metal–metal bond is often lower."], "atoms": [{"line": "O 1s of atom 115", "is": "the most changed O within 4 Å", "neighbours_(and_how_many_O_each_metal_has)": "Ga at 1.90 Å (5 O), Zn at 2.09 Å (5 O), In at 2.10 Å (5 O), Zn at 2.12 Å (4 O)", "from_the_defect_Å": 3.79, "in_the_perfect_film": "Ga at 1.87 Å (4 O), Zn at 2.07 Å (4 O), Zn at 2.14 Å (5 O), In at 2.15 Å (5 O)", "moved_from_there_Å": 0.14, "initial-state_shift_in_r²SCAN_eV": -0.09, "of_which_the_change_from_the_perfect_film_eV": -0.39, "shift_with_the_hole_eV": {"r²SCAN": -0.05, "LAK": -0.05, "HSE06": -0.04}}, {"line": "Zn 2p of atom 60", "is": "the nearest metal to an H on metal", "neighbours": "O at 2.00, 2.01 and 2.08 Å; H at 1.58 Å; nearest metal Zn at 3.08 Å", "from_the_defect_Å": 1.58, "in_the_perfect_film": "O at 1.93, 1.99, 2.06 and 2.10 Å; nearest metal Zn at 2.97 Å", "moved_from_there_Å": 0.22, "initial-state_shift_in_r²SCAN_eV": 0.91, "of_which_the_change_from_the_perfect_film_eV": 0.38, "shift_with_the_hole_eV": {"r²SCAN": 0.64, "LAK": 0.66, "HSE06": 0.64}}], "other_atoms_within_4_Å": {"columns": "the atom (and its neighbours), its distance from the defect in Å, its initial-state shift in r²SCAN, and the change in that from the perfect film, in eV", "rows": ["Zn 68 (4 O and 1 H, was 4 O) 1.86 0.14 0.27", "O 133 (InGaZn2, was Zn3) 2.38 -0.41 -0.26", "O 153 (InGaZn2) 2.58 -0.12 -0.09", "O 82 (In2GaZn) 2.63 0.10 -0.06", "O 155 (InGaZn2) 2.80 0.56 -0.16", "Zn 63 (4 O) 2.83 0.07 0.15", "O 151 (InGaZn2) 2.99 0.64 0.16", "Zn 70 (5 O) 3.05 0.33 0.12", "O 78 (InGaZn2) 3.06 0.71 0.05", "In 1 (6 O) 3.07 0.47 0.05", "Ga 30 (4 O) 3.16 0.08 0.00", "O 140 (In2Zn2) 3.20 0.26 -0.04", "O 89 (In2Ga) 3.33 0.36 -0.12", "O 88 (GaZn3) 3.46 0.41 0.24", "In 23 (6 O) 3.60 0.06 0.04", "Ga 27 (4 O) 3.63 0.21 0.09", "O 80 (InZn3) 3.64 0.14 0.11", "O 83 (In2Ga) 3.68 0.26 0.03", "In 6 (5 O, was 4 O) 3.79 0.19 -0.21", "In 14 (6 O) 3.94 0.26 -0.01"]}, "initial-state_shifts_in_r²SCAN_of_the_cell's_90_O": {"mean_change_from_the_perfect_film_of_the_12_within_4_Å_eV": -0.04, "greatest_eV": {"here": 0.76, "at_the_same_sites_in_the_perfect_film": 0.79}, "number_over_+0.8_eV": {"here": 0, "at_the_same_sites_in_the_perfect_film": 0}}, "rough_addition_to_the_shifts_beside_the_defect_if_it_were_alone,_with_no_background_or_free_carriers,_as_a_point_charge_in_the_film's_calculated_static_permittivity_eV": -0.18, "mean_seconds_for_one_hole_on_16_vCPUs,_with_the_last_two_starting_from_r²SCAN's_orbitals": {"the start in PBEsol": 268, "r²SCAN": 436, "LAK": 550, "HSE06": 2956}, "run_times": ["r²SCAN ground state, with core levels and field gradients, in VASP, 2 runs (162 to 163 atoms): 592 to 1,687 s each on 16 vCPUs (AMD EPYC, Intel Xeon).", "single points with a core hole in r²SCAN, then LAK, then HSE06, in VASP, 2 runs (163 atoms): 4,189 to 4,235 s each on 16 vCPUs (AMD EPYC).", "LAK ground state, with core levels and field gradients, in VASP (163 atoms): 833 s on 16 vCPUs (AMD EPYC).", "HSE06 ground state, with core levels and field gradients, in VASP (163 atoms): 2,989 s on 16 vCPUs (AMD EPYC)."]}